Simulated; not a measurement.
{"formula": "Ag7PS6", "space_group": "P2_13", "property": "point defect", "of": {"defect": "Br on S's site", "site": ["S", "4a", 0.9655, 0.9655, 0.9655]}, "method": {"name": "HSE06 supercell at one k-point, with the atoms held where r²SCAN left them after a search in PBEsol, and corrected for its size", "program": "VASP 6.6.1, with our DFT code for the band gap and the permittivities, and pydefect 0.10.1 for the correction"}, "notes": ["Only the nearest neighbours are listed, so longer bonds may be left out.", "The remaining notes are on the crystal's structure and ground state.", "r²SCAN puts Cu's and Ag's filled d levels too high, so such a compound's gap is typically 0.6 to 1.1 eV too narrow, and can close."], "caution": "Some of these results are doubtful; see the notes after them.", "structure": {"cell": {"a": 10.433}, "sites": [["Ag", "4a", 0.0983, 0.0983, 0.0983], ["Ag", "12b", 0.016, 0.3499, 0.3226], ["Ag", "12b", 0.0265, 0.762, 0.7608], ["P", "4a", 0.4982, 0.4982, 0.4982], ["S", "4a", 0.2317, 0.2317, 0.2317], ["S", "4a", 0.6132, 0.6132, 0.6132], ["S", "4a", 0.9655, 0.9655, 0.9655], ["S", "12b", 0.1065, 0.6219, 0.1153]], "relaxed_in": "r²SCAN", "starting_structure": "a calculated one from the Materials Project"}, "values": {"host_band_gap_eV": 1.97, "stable_charges": [1, -1], "further_charges_may_be_stable": true, "transition_levels": [{"charges": "+1/-1", "above_valence_band_eV": 1.93, "below_conduction_band_eV": 0.04}]}, "ground_state": {"method": "r²SCAN", "program": "our DFT code", "energy_above_hull_meV_per_atom": 0, "magnetic_order": "none"}, "notes_on_the_results": {"notes": ["Charges from +1 to −1 were calculated, in a supercell of 56 atoms whose images lie 10.4 Å apart. There, at one mean-value k-point, away from Γ, VASP relaxed 14 defect structures with PBEsol, and then, with r²SCAN, the best at each charge that the defect held. A relaxation stops, often at its first step in the second functional, once it is predicted to gain under 4 meV more in the first or 8 meV in the second, and that gain is counted. One that runs out of steps may have up to 50 meV left. The size correction (after Kumagai and Oba) uses a static permittivity of 15.8. Of three sites it is on the one that is lowest at a charge of +1, by 0.44 and 0.84 eV in PBEsol. Its other charges were started only there, and on another site its levels may differ. Of the four sites that S has, only three were calculated.", "VASP then ran HSE06 on three of the defect's structures and on the perfect cell, with the atoms held. Those are the states that were stable in r²SCAN or might become so, and the hybrid hasn't tested any other charge. The valence-band top is the perfect cell's highest level, moved by r²SCAN's step from its k-point to the true top, and the gap of 2.0 eV is HSE06's by our DFT code.", "As the Fermi level rises through the gap, the defect's charge goes from +1 to −1. (+1/−1) lies 1.93 eV above the valence-band top and 0.04 eV below the conduction-band bottom. It takes more than one electron at once, but there the charge 0 lies 0.03 eV higher by a hydrogen-like estimate, so near that a negative U isn't shown.", "Counting from the valence-band top, the study from r²SCAN's energies, in the same gap, has (+1/−1) at 1.83 eV.", "At a charge of +1, it has 3 Ag at 2.58 to 2.97 Å, where S had 4 Ag at 2.40 to 2.53 Å (of which 1 Ag is now 3.64 Å away), and lies 0.3 Å off the site, and 2 Ag atoms have moved 1.0 to 1.2 Å off their sites. At a charge of −1, it has 3 Ag at 2.70 to 2.95 Å, where S had 4 Ag at 2.40 to 2.53 Å (of which 1 Ag is now 3.59 Å away), and lies 0.4 Å off the site, and one Ag atom has moved 1.4 Å off its site.", "At a charge of −1 at least one starting structure didn't settle, or rearranged the whole cell, and is left out.", "The level (+1/−1) lies so near the conduction-band bottom that the charge −1 may not be stable."], "on_the_method": {"known_error": "Twenty donors' levels were 0.13 eV from measured ones on average, but the eight deeper than 0.1 eV were 0.3 off and the worst 1.2."}}, "run_times": {"this_property": ["Our DFT code, r²SCAN single point (56 atoms, 3×3×3 k-mesh): 22 s on 16 vCPUs (AMD EPYC).", "Our DFT code, HSE06 single point with band energies (56 atoms, 4 k-points, bands at 2 k-points): 5.5 min on 32 vCPUs (AMD EPYC).", "Our DFT code, r²SCAN single point with band energies (56 atoms, 3×3×3 k-mesh, bands at 4 k-points): 27 s on 16 vCPUs (AMD EPYC).", "Our DFT code, r²SCAN DFPT Γ-point phonons, permittivity and Born charges with their ground state (56 atoms, 3×3×3 k-mesh, further k-points of its own for the field's response): 13 min on 16 vCPUs (AMD EPYC).", "Our DFT code, r²SCAN DFPT Γ-point phonons with their ground state (56 atoms, 5×5×5 k-mesh): 32 min on 16 vCPUs (AMD EPYC).", "pydefect, finite-size charge corrections, 15 runs: 2 to 3 s each on 4 vCPUs, summing to 32 s.", "Its runs, timed or not, include those on the perfect crystal, and the semilocal search for the defect's structures."]}}